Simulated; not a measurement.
{"formula": "Ga7AlSb8", "space_group": "F-43m", "property": "core-level binding energy in X-ray photoemission", "of": {"line": "Sb 3d5/2"}, "method": {"name": "HSE06 without the valence electrons' spin–orbit coupling, with a core electron taken out of one atom in a supercell of 64 atoms, and the valence electrons relaxed (ΔSCF)", "program": "dft", "known_error": "In our tests without moments, this calculation in HSE06 put 15 measured lines of elements past Ti too low by 0.4 to 2.8 eV, so only differences between one element's crystals should be set against measurements."}, "notes": ["The hole leaves the supercell charged. The DFT code adds 0.12 eV for its periodic images, with the electrons' permittivity of 14.4 that it gives in r²SCAN.", "Counted from the valence band's top, an energy tells as much of that top as of the atom's charge, and a spectrum that is counted from the Fermi level would lie higher.", "If the valence band's top is mainly of the p states of Sb, spin–orbit coupling would raise it, and the energy with it, by tenths of an eV.", "The sites of Sb are numbered as the structure lists them, and a value without a site is the mean over its atoms.", "The energies are the calculation's own, with no measured line to set their scale. In the supercell, the DFT code's search for a lower state of the electrons was off. Satellites, vibrations and surfaces are left out.", "The remaining notes are on the crystal's structure and ground state.", "Without spin–orbit coupling, a narrow gap in r²SCAN+rVV10 of a compound of Sb, Te, Hg or Tl can be too wide as well as too narrow.", "With spin–orbit coupling a gap in r²SCAN+rVV10 is usually too narrow, so it needn't be nearer the real one than the gap without."], "structure": {"cell": {"a": 12.222}, "sites": [["Ga", "4a", 0, 0, 0], ["Ga", "24g", 0.0002, 0.25, 0.25], ["Al", "4b", 0.5, 0.5, 0.5], ["Sb", "16e", 0.3746, 0.3746, 0.3746], ["Sb", "16e", 0.875, 0.875, 0.875]], "relaxed_in": "r²SCAN+rVV10", "starting_structure": "an ordered model of a disordered alloy, made by putting other elements into a structure from the Materials Project or the Crystallography Open Database and relaxing it with the learned potential PET-OMat"}, "values": {"binding_energy_from_the_valence_band_top_eV": 524.96, "binding_energy_from_the_valence_band_top_by_site_eV": {"Sb1": 524.94, "Sb2": 524.97}, "counted_from": "the valence band's top"}, "ground_state": {"method": "r²SCAN+rVV10", "program": "dft", "energy_above_hull_meV_per_atom": 1, "magnetic_order": "none"}, "notes_on_the_results": {"notes": ["The same calculation in plain r²SCAN gives a mean of 527.70 eV. Part of that difference is the core's own, and alike in all of the element's crystals."]}, "run_times": {"this_property": ["HSE06 single point (16 atoms, 16 k-points): 23 s on 16 vCPUs (AMD EPYC).", "r²SCAN DFPT permittivity and Born charges with their ground state (16 atoms, 4×4×4 k-mesh, 7×7×7 k-mesh for the density and further k-points of its own for the field's response): 90 s on 16 vCPUs (Intel Xeon).", "pydefect, image-charge correction: 2 s on 4 vCPUs (AMD EPYC).", "HSE06 ΔSCF core-level binding energy from a ground state and a spin-polarised core-hole run, 2 runs (64 atoms, 4 k-points): 30 to 37 min each on 32 vCPUs.", "r²SCAN+rVV10 single point (16 atoms, 16 k-points): 9 s on 4 vCPUs (AMD EPYC).", "r²SCAN single point (16 atoms, 16 k-points): 7 s on 4 vCPUs (AMD EPYC).", "r²SCAN ΔSCF core-level binding energy from a ground state and a spin-polarised core-hole run, 2 runs (64 atoms, 4 k-points): 68 to 74 s each on 16 vCPUs (AMD EPYC).", "Together these used 37 vCPU-hours."]}}